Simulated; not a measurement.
{"formula": "La2Pt4In5", "space_group": "Fmmm", "property": "optical response and colour of a metal", "method": {"name": "r²SCAN", "program": "dft", "known_error": "In our tests on 21 metals, its reflectance near 633 nm missed the measured one by 4 percentage points in the median, but by 19 to 28 in copper, TiN and AuAl₂, and in an earlier test by 38 in VN."}, "notes": ["The spectrum is that of independent particles, without local fields or spin–orbit coupling. The free electrons' damping isn't calculated, but taken as 0.1 eV. The transitions between bands are smeared by 0.1 eV, and their lifetimes, which would smooth peaks and dips, are left out.", "A reflectance is a flat surface's at normal incidence, and the colour is that of its mirror reflection in daylight. They and ε are means over polarisations. The film is free-standing and has that mean ε, and the sunlight is AM1.5G. The sphere is far smaller than the wavelength, and a value for a range is a mean over photon energy. The dip is the lowest clear local minimum from 390 to 750 nm, and its place is only rough.", "r²SCAN misplaces the f levels of La, so the transitions from or to them are unreliable.", "The lowest plasmon is taken as the first energy at which ε₁ rises through zero with an ε₂ under 2, or under 5 if that zero is sharp. The strongest peak of energy loss can lie far higher. Over 8 eV ε₁ often grazes zero, so the plasmon can be many eV wide, and another zero could have counted. Its energy hasn't been tested against measurement."], "structure": {"cell": {"a": 5.868, "b": 10.062, "c": 17.019}, "sites": [["La", "8i", 0, 0, 0.366], ["Pt", "16m", 0, 0.1464, 0.1327], ["In", "4a", 0, 0, 0], ["In", "8e", 0.25, 0.25, 0], ["In", "8f", 0.25, 0.25, 0.25]], "relaxed_in": "r²SCAN", "starting_structure": "a guess, made by putting other elements into a known structure and scaling its cell"}, "values": {"unscreened_plasma_energy_of_free_electrons_eV": 3.62, "least_unscreened_plasma_energy_over_polarisations_eV": 2.87, "polarisation_of_plasmon_and_onset": "along a", "lowest_plasmon_eV": 12.41, "interband_onset_eV": null, "reflectance_percent": {"450 nm": 45, "550 nm": 47, "633 nm": 54, "650 nm": 54}, "permittivity_at_633_nm": {"ε1": -2.0, "ε2": 18}, "dip_in_reflectance": {"wavelength_nm": 420, "reflectance_percent": 44}, "interband_ε2": {"0.5 eV": 67, "0.75 eV": 48, "1 eV": 36, "1.25 eV": 23, "1.5 eV": 19, "2 eV": 17, "3 eV": 13, "5 eV": 7.0}, "plasmonic_quality_−ε1/ε2_at_633_nm": 0.11, "colour_CIELAB": {"L*": 75, "a*": 5, "b*": 4, "C*": 6}, "sunlight_absorbed_by_an_opaque_piece_percent": 43, "daylight_through_a_10_nm_film_percent": 31, "width_of_hyperbolic_range_eV": 0.0, "absorption_of_a_small_sphere_in_water_um2_per_um3": {"400 to 700 nm": 18, "700 to 1350 nm": 6.6}, "mean_interband_ε2_from_800_to_2500_nm": 36}, "ground_state": {"method": "r²SCAN", "program": "dft", "energy_above_hull_meV_per_atom": 141, "magnetic_order": "none"}, "notes_on_the_results": {"notes": ["The free electrons' plasma energy is 3.62 eV (4.0 along a, 3.9 along b and 2.9 along c). The plasmon is given for light polarised along a, where the crystal conducts best. That polarisation's ε₁ first rises through zero at 2.23 eV, but with an ε₂ of 13 that is too damped to count as a plasmon. The lowest zero that is sharp, or has little loss, is the plasmon at 12.41 eV.", "For light polarised along a, the ε₂ of the transitions between bands is already over 1 at 0.3 eV, the lowest energy that is looked at, so no onset is given. A clear window, in which it stays under 1 just above the plasmon, is looked for only where the plasmon lies under 5 eV.", "The absorption of a small sphere of it in water has no strong, clear peak between 0.5 and 5 eV, but rises to 71 μm² per μm³ by 5 eV. The sphere's plasmon needs ε₁ near −3.5 and a small ε₂.", "From 3.12 eV to 3.93 eV, ε₁ is negative for one polarisation and positive for another, and that is the widest of several such stretches. But to count as hyperbolic it has to be larger in size than ε₂ in both, and no such range is 0.05 eV wide. Within that stretch it comes nearest at 3.38 eV, where ε is −2.0 + 14i along a, 1.5 + 10i along b and 0.85 + 15i along c."]}, "run_times": {"this_property": ["r²SCAN single point with independent-particle optics (11 atoms, 240 k-points, 120-point k-mesh for the optics, 197 bands, k·p interpolation between the k-points): 3.1 min on 4 vCPUs (AMD EPYC)."]}}